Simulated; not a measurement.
{"formula": "NiSO4·H2O", "space_group": "C2/c", "property": "relaxed structure and ground state", "method": {"name": "B3LYP", "program": "dft", "in_general": "The crystal is relaxed with density functional theory in a plane-wave PAW code, using B3LYP, a hybrid functional that was fitted to molecules, with a fifth of exact exchange, with spin. DFT starts from a learned potential's guess (PET-MAD or PET-OMat) where that lies near the starting structure, and from the starting structure too where the guess goes far. A few collinear magnetic orders are tried wherever a moment survives, and the relaxation keeps the starting symmetry unless such an order lowers it. All this is at 0 K, for perfectly ordered crystals, without zero-point energy, spin–orbit coupling, a Hubbard U or long-range dispersion forces. Here r²SCAN relaxes each crystal first and searches its magnetic orders. B3LYP then relaxes it again on a coarser k-mesh, and its energy is corrected to the usual mesh by the change that r²SCAN shows between the two. In HSE06, where we tested it, that leaves an error of about 2 meV per atom in an insulator, and up to 20 in a metal. Where both functionals give a crystal no moments and a gap of over 0.15 eV, and r²SCAN shows that the coarser mesh displaces its structure, that is corrected in the same way.", "caveats": ["Elemental Ni's magnetic order and energy are in doubt, since its d orbitals have several states. In our tests in HSE06, a ferromagnet of lower symmetry lay 0.05 eV per atom below the cubic one that was compared."]}, "notes": ["Elemental Ni's magnetic order and energy are in doubt, since its d orbitals have several states. In our tests in HSE06, a ferromagnet of lower symmetry lay 0.05 eV per atom below the cubic one that was compared."], "structure": {"cell": {"a": 6.823, "b": 7.771, "c": 7.532, "beta": 115.9}, "sites": [["Ni", "4c", 0.25, 0.25, 0], ["H", "8f", 0.0868, 0.0469, 0.705], ["S", "4e", 0, 0.4127, 0.25], ["O", "4e", 0, 0.8789, 0.25], ["O", "8f", 0.0224, 0.3046, 0.1], ["O", "8f", 0.1975, 0.4763, 0.8428]], "relaxed_in": "B3LYP", "starting_structure": "a measured one from the Crystallography Open Database", "before_relaxation": {"space_group": "C2/c", "cell": {"a": 6.804, "b": 7.618, "c": 7.399, "beta": 117.01}, "sites": [["Ni", "4c", 0.25, 0.25, 0], ["H", "8f", 0.065, 0.055, 0.706], ["S", "4e", 0, 0.4076, 0.25], ["O", "4e", 0, 0.8806, 0.25], ["O", "8f", 0.0178, 0.2977, 0.0953], ["O", "8f", 0.1995, 0.4789, 0.8445]]}}, "values": {"volume_Å3_per_atom": 9.98, "density_g_per_cm3": 3.19, "formation_energy_eV_per_atom": -1.33, "band_gap_eV": 5.25, "least_direct_gap_eV": 5.25, "magnetic_order": "antiferromagnetic", "net_spin_moment_μB_per_formula_unit": 0.0, "largest_atomic_spin_moment_μB": 1.73}, "measured": ["Measured at 113 K: a = 6.804 Å, b = 7.618 Å, c = 7.399 Å and β = 117.01° (Talla et al., American Mineralogist 105, 1472, 2020; COD 9017870). The relaxed volume is 5.1% larger. In the measured cell, the relaxed fractional coordinates put every atom but H within 0.07 Å of its measured place, and every H within 0.17 Å. A measured place of H is often rough, above all where it was found with X-rays, which hardly see H and put it too near the atom that it is bonded to."], "notes_on_the_results": {"notes": ["Relaxed NiSO₄·H₂O: space group C2/c, 18 atoms in the primitive cell, 9.98 Å³ per atom, 3.19 g/cm³", "Neighbours: Ni has 6 O (2 at 2.04, 2 at 2.06 and 2 at 2.16 Å) [NiO₆ octahedron, angles 86 to 94°]. H has 1 O at 0.99 Å, and faces 1 O at 1.75 Å (O–H···O 160°). S has 4 O (2 at 1.47 and 2 at 1.49 Å). O1 has 2 H at 0.99 Å (108° apart) and 2 Ni at 2.16 Å (Ni–O–Ni 125°). O2 has 1 S at 1.47 Å and 1 Ni at 2.04 Å (S–O–Ni 139°). O3 has 1 S at 1.49 Å and 1 Ni at 2.06 Å (S–O–Ni 131°). The shortest Ni–Ni distance is 3.82 Å.", "DFT ends in this structure both from the starting structure and from a learned potential's guess. Those two relaxations were in r²SCAN, from whose result B3LYP went on.", "Formation energy: −1.330 eV per atom, from ferromagnetic fcc Ni (space group Fm-3m), H₂ molecules, orthorhombic S₈ (space group Fddd) and O₂ molecules.", "Magnetism: antiferromagnetic, with no net moment. Spins are opposed in all of the Ni–Ni pairs at 3.82 Å and in all at 5.17 Å. The spins form alternating (100) layers, 3.1 Å apart. The moments within atomic spheres, whose radii are about 0.4 of each atom's shortest bond and so grow with it, are Ni ±1.73 μB. r²SCAN searched the magnetic orders from ten collinear starts, and its best with opposed spins was then relaxed in B3LYP, as were parallel spins. In B3LYP it lies 3.3 meV per Ni below them. In r²SCAN itself, the best order with opposed spins lies 4.6 meV per Ni below parallel spins.", "r²SCAN had relaxed the crystal to 9.49 Å³ per atom.", "Band gap (B3LYP): 5.25 eV, direct. That is in the zone of the magnetic cell, which is twice as large as the crystal's primitive cell and folds its bands. On this structure r²SCAN's gap is 3.05 eV, and direct."]}, "run_times": {"this_calculation": ["r²SCAN single point, 11 runs: from 5 s (18 atoms, 36 k-points, light settings) to 16 s (36 atoms, 12 k-points, spin-polarised) on 4 vCPUs, summing to 99 s.", "r²SCAN single point, 11 runs (spin-polarised): from 5 s (36 atoms, 24 k-points, light settings) to 29 s (36 atoms, 120 k-points) on 16 vCPUs, summing to 2.1 min.", "r²SCAN relaxation, 2 runs (18 atoms, spin-polarised): 10 s (63 k-points, 7 steps) and 11 s (36 k-points, 9 steps) on 16 vCPUs (AMD EPYC).", "B3LYP single point, 2 runs (spin-polarised): 40 s (36 atoms, 12 k-points) and 43 s (18 atoms, 24 k-points) on 16 vCPUs (Intel Xeon).", "PBEsol+U single point, 2 runs (spin-polarised): 7 s (18 atoms, 18 k-points) and 10 s (36 atoms, 8 k-points) on 4 vCPUs (Intel Xeon).", "B3LYP single point, 2 runs (spin-polarised): 2.0 min (18 atoms, 24 k-points) and 2.6 min (36 atoms, 12 k-points) on 16 vCPUs.", "B3LYP relaxation, 2 runs (spin-polarised, 7 steps): 73 s (18 atoms, 24 k-points) and 96 s (36 atoms, 12 k-points) on 16 vCPUs.", "r²SCAN single point with band energies, 2 runs (36 atoms, 120 k-points, spin-polarised): 35 s (bands at 25 k-points) and 61 s (bands at 75 k-points) on 16 vCPUs (Intel Xeon).", "B3LYP single point with band energies (36 atoms, 20 k-points, bands at 3 k-points, spin-polarised): 3.0 min on 16 vCPUs (Intel Xeon).", "Together these used 4.4 vCPU-hours."]}}